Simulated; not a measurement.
{"formula": "Sr4Ni", "space_group": "Cmce", "property": "electric field gradients and quadrupole couplings", "method": {"name": "r²SCAN+rVV10", "program": "our DFT code", "known_error": "In our tests on 74 crystals, 83 quadrupole couplings of various elements lay typically 10% from the measured ones, and within 25% four times in five, though small ones can be far off."}, "notes": ["The gradients are for atoms at rest. Vzz is the tensor's principal value of largest size. A coupling is the size of eQVzz/h, for the isotope's tabulated quadrupole moment Q (Stone, IAEA, INDC(NDS)-0833, 2021). A site's number counts its element's sites in the structure's order.", "The gradient at Ni is less sure than the known error says. In our repeats of gradients over 0.3 × 10²¹ V/m² that passed our other checks, our DFT code's and VASP's sizes differed by over a quarter at 17 of 48 sites of Ni and 12 of 44 of Ir, against 4% of all others."], "caution": "Some of these results are doubtful; see the notes after them.", "values": {"sites": {"Sr1": {"Vzz_1e21_V_per_m2": -4.06, "asymmetry": 0.37, "isotope": "87Sr", "quadrupole_coupling_size_MHz": 30.0, "highest_NQR_line_MHz": 4.94}, "Sr2": {"Vzz_1e21_V_per_m2": -2.82, "asymmetry": 0.03, "isotope": "87Sr", "quadrupole_coupling_size_MHz": 20.8, "highest_NQR_line_MHz": 3.46}, "Ni": {"Vzz_1e21_V_per_m2": 1.06, "asymmetry": 0.23, "Vzz_axis": "towards a neighbouring Sr", "isotope": "61Ni", "quadrupole_coupling_size_MHz": 4.16, "highest_NQR_line_MHz": 2.1}}}, "structure": {"cell": {"a": 8.428, "b": 14.849, "c": 7.015}, "sites": [["Sr", "8e", 0.25, 0.0772, 0.25], ["Sr", "8f", 0, 0.1642, 0.7745], ["Ni", "4a", 0, 0, 0]], "relaxed_in": "r²SCAN+rVV10", "starting_structure": "a calculated one from the Alexandria database"}, "ground_state": {"method": "r²SCAN+rVV10", "program": "our DFT code", "energy_above_hull_meV_per_atom": 52, "magnetic_order": "none"}, "notes_on_the_results": {"notes": ["By Löwdin's projections, Ni's d orbitals hold 9.01 electrons, and dxy + dx²−y² − (dxz + dyz)/2 − dz² is +0.01, with z along the axis of Vzz. These counts move charge from anions to cations, so they compare only between sites with like neighbours, and to about 0.03 electron. A positive imbalance makes Vzz more positive, but uneven p orbitals, which aren't counted, often outweigh it.", "At Sr1 and Sr2, a coarser mesh of k-points may change the gradient by up to a quarter, or by 0.04 × 10²¹ V/m² where it is small."]}, "run_times": {"this_property": ["Our DFT code, r²SCAN+rVV10 single point with electric field gradients, 2 runs (10 atoms): 36 s (1,000 k-points) and 36 s (504 k-points) on 16 vCPUs (AMD EPYC).", "Our DFT code, r²SCAN+rVV10 single point (10 atoms, 192 k-points): 10 s on 16 vCPUs (AMD EPYC).", "Together these used 22 vCPU-minutes."]}}